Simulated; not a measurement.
{"series": "Loss of iPr from P(iPr)Z2 as a radical, in the gas", "what_changes": "the ligand Z, which stays", "about": "These values are gathered from the members' own records, and the series may have further members that aren't given here. A pair of members is compared in the methods that have both. The methods disagree on it if two put it in opposite orders, each by more than any stated margin, and it's otherwise too close to tell if one is within that margin. Signs are counted likewise. A percentage is null where the mean size is within the margin. Agreement between methods doesn't show that they're right.", "quantities": [{"quantity": "the reaction's enthalpy at 298 K, in kJ/mol", "methods_and_checks": ["Single points, in Gaussian bases, on PBE0-D3(BJ) structures, with shared vibrational and spin–orbit terms. CCSD(T) is in a triple-zeta basis, with MP2's correction to quadruple zeta. A member may never have been made. The check that follows covers only the members that are marked as within it. On 36 measured main-group bond enthalpies (nearly all to H, halogens or alkyls, and none of them to Ga or In), ωB97M-V is off by a mean of 10 kJ/mol (3.1%), and passes the marks that were set beforehand."], "members": [{"member": "PH2(iPr) (Z = H)", "note": "It's within the check.", "ωB97M-V": 284.5, "PBE0-D3(BJ)": 270.3, "r²SCAN-D4": 251.1, "ωB97M(2)": 289.3, "CCSD(T)": 281.1}, {"member": "PMe2(iPr) (Z = Me)", "note": "It's within the check.", "ωB97M-V": 290.9, "PBE0-D3(BJ)": 273.0, "r²SCAN-D4": 254.4, "ωB97M(2)": 296.8, "CCSD(T)": 290.4}, {"member": "P(iPr)3 (Z = iPr, isopropyl)", "note": "It's within the check.", "ωB97M-V": 279.0, "PBE0-D3(BJ)": 260.1, "r²SCAN-D4": 239.9, "ωB97M(2)": 282.9, "CCSD(T)": 276.9}, {"member": "P(iPr)Cl2 (Z = Cl)", "note": "It's within the check.", "ωB97M-V": 280.5, "PBE0-D3(BJ)": 263.8, "r²SCAN-D4": 245.0, "ωB97M(2)": 287.2, "CCSD(T)": 280.6}], "agreement": {"margin": 4.0, "all methods": {"on_each_member's_sign": {"agree": 4, "disagree": 0}, "on_each_pair's_order": {"agree": 3, "disagree": 0, "too_close_to_tell": 3}}, "PBE0-D3(BJ) against ωB97M-V": {"on_each_member's_sign": {"agree": 4, "disagree": 0}, "on_each_pair's_order": {"agree": 3, "disagree": 0, "too_close_to_tell": 3}, "mean_difference": -16.9, "mean_absolute_difference_as_percent_of_the_mean_size": 6.0, "mean_absolute_difference_in_changes_between_members_as_percent_of_their_mean_size": 38.5}, "r²SCAN-D4 against ωB97M-V": {"on_each_member's_sign": {"agree": 4, "disagree": 0}, "on_each_pair's_order": {"agree": 3, "disagree": 0, "too_close_to_tell": 3}, "mean_difference": -36.1, "mean_absolute_difference_as_percent_of_the_mean_size": 12.7, "mean_absolute_difference_in_changes_between_members_as_percent_of_their_mean_size": 45.6}, "ωB97M(2) against ωB97M-V": {"on_each_member's_sign": {"agree": 4, "disagree": 0}, "on_each_pair's_order": {"agree": 4, "disagree": 0, "too_close_to_tell": 2}, "mean_difference": 5.33, "mean_absolute_difference_as_percent_of_the_mean_size": 1.9, "mean_absolute_difference_in_changes_between_members_as_percent_of_their_mean_size": 23.9}, "CCSD(T) against ωB97M-V": {"on_each_member's_sign": {"agree": 4, "disagree": 0}, "on_each_pair's_order": {"agree": 4, "disagree": 0, "too_close_to_tell": 2}, "mean_difference": -1.47, "mean_absolute_difference_as_percent_of_the_mean_size": 0.5, "mean_absolute_difference_in_changes_between_members_as_percent_of_their_mean_size": 30.5}}}, {"quantity": "the length of the bond that breaks, in Å", "methods_and_checks": ["Relaxed in PBE0-D3(BJ), in the DFT code. On 33 measured gas-phase bond lengths, PBE0-D3(BJ) is off by a mean of 0.009 Å (0.5%), and passes the marks that were set beforehand."], "members": [{"member": "PH2(iPr) (Z = H)", "PBE0-D3(BJ)": 1.862}, {"member": "PMe2(iPr) (Z = Me)", "PBE0-D3(BJ)": 1.859}, {"member": "P(iPr)3 (Z = iPr, isopropyl)", "PBE0-D3(BJ)": 1.876}, {"member": "P(iPr)Cl2 (Z = Cl)", "PBE0-D3(BJ)": 1.849}]}]}